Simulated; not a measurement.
{"formula": "Al2Se2S", "space_group": "C2/m", "property": "band gap under pressure", "method": {"name": "r²SCAN+rVV10, from cells of slightly less and more volume with the shape and atoms relaxed, at 0 K", "program": "dft", "known_error": "In our tests of r²SCAN on nine mostly stiff crystals without moments, the gap's dE/d ln V was on average 1.0 eV from the measured one and its dE/dP 7 meV per GPa, though a soft crystal's error per GPa can be many times that."}, "notes": ["Its molecules, chains or layers are only weakly bound to one another, so the modulus, and any slope per GPa, is rough.", "The remaining notes are on the crystal's structure and ground state.", "The gap in r²SCAN+rVV10 is typically 20 to 30% too narrow, by our tests."], "values": {"gap_slope_with_pressure_meV_per_GPa": -64.1, "gap_slope_with_log_volume_eV": 1.77, "least_direct_gap_slope_with_log_volume_eV": 1.46, "hydrostatic_bulk_modulus_GPa": 27.6}, "structure": {"cell": {"a": 19.675, "b": 3.666, "c": 6.293, "beta": 89.26}, "sites": [["Al", "4i", 0.1229, 0, 0.4085], ["Al", "4i", 0.333, 0, 0.0154], ["Se", "4i", 0.1133, 0, 0.7786], ["Se", "4i", 0.4343, 0, 0.7489], ["S", "4i", 0.2192, 0, 0.1977]], "relaxed_in": "r²SCAN+rVV10", "starting_structure": "a calculated one from the Alexandria database"}, "ground_state": {"method": "r²SCAN+rVV10", "program": "dft", "energy_above_hull_meV_per_atom": 58, "band_gap_eV": 2.36, "magnetic_order": "none"}, "notes_on_the_results": {"notes": ["With 2% less and more volume (steps of 0.02 in ln V), and the shape and atoms relaxed, the pressure changes by +0.62 and −0.49 GPa, which is a bulk modulus of 27.6 GPa. Each 1% of volume changes a by 0.67%, b by 0.13% and c by 0.20%, and the angles too.", "The r²SCAN+rVV10 gap changes by −40 meV when squeezed and by +31 meV when stretched, so dE/d ln V is 1.77 eV and dE/dP is −64.1 meV per GPa.", "The least direct gap changes by −33 meV when squeezed and by +25 meV when stretched, so its dE/d ln V is 1.46 eV and its dE/dP is −52.8 meV per GPa."]}, "run_times": {"this_property": ["r²SCAN+rVV10 relaxation in a fixed cell, 9 runs (10 atoms, 160 k-points): from 9 s (4 steps) to 32 s (6 steps) on 16 vCPUs, summing to 3.0 min.", "r²SCAN+rVV10 single point with band energies, 3 runs (10 atoms, bands at 77 k-points): from 6 s (40 k-points) to 10 s (48 k-points) on 16 vCPUs (Intel Xeon), summing to 26 s.", "Together these used 55 vCPU-minutes."]}}